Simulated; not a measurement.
{"formula": "Y3PtAl3Sn2", "space_group": "P-62m", "property": "Mössbauer parameters", "of": {"nucleus": "119Sn"}, "method": {"name": "r²SCAN", "program": "dft", "known_error": "In our tests its isomer shifts missed 27 measured ones by 0.12 mm/s on average, and its splittings were typically a quarter off, and too large for tin(II)."}, "notes": ["The parameters are for atoms at rest. Velocities are for the γ ray of 23.87 keV. The splitting has the sign of eQVzz, for the excited level's tabulated quadrupole moment Q of −132 mb (Stone, IAEA, INDC(NDS)-0833, 2021).", "The isomer shift is against CaSnO₃ or SnO₂, from the density at the nucleus by a straight line that is fitted to the measured shifts of 27 sites. How well it ranks similar crystals hasn't been tested.", "Spin–orbit coupling is left out, which can move the gradients at and beside Pt and Sn. In our tests it moved some heavy elements' by next to nothing, and Bi's in Bi₂Se₃ by over half."], "structure": {"cell": {"a": 7.249, "c": 4.333}, "sites": [["Y", "3f", 0.3995, 0, 0], ["Pt", "1a", 0, 0, 0], ["Al", "3g", 0.7791, 0, 0.5], ["Sn", "2d", "1/3", "2/3", 0.5]], "relaxed_in": "r²SCAN", "starting_structure": "a calculated one from the Alexandria database"}, "values": {"sites": {"Sn": {"isomer_shift_mm_per_s": 1.76, "quadrupole_splitting_mm_per_s": 1.36, "Vzz_1e21_V_per_m2": -16.5, "asymmetry": 0, "Vzz_axis": "along c"}}}, "ground_state": {"method": "r²SCAN", "program": "dft", "energy_above_hull_meV_per_atom": 48, "magnetic_order": "none"}, "notes_on_the_results": {"notes": ["By Löwdin's projections, Sn's valence shell holds 1.24 s and 3.09 p electrons, of which the p orbital along the axis of Vzz holds 1.17 electrons, and the two across it 0.96 each on average. These counts move charge from anions to cations, so they compare only between sites with like neighbours, and to about 0.03 electron. In our tests such counts followed large changes of a gradient, but not always those of about 10%. In a few test crystals an s electron was worth about +3.6 mm/s of shift, and a p electron −0.4."]}, "run_times": {"this_property": ["r²SCAN single point with electric field gradients (9 atoms, 2,736 k-points): 17 s on 16 vCPUs (AMD EPYC).", "r²SCAN single point with electric field gradients (9 atoms, 1,215 k-points): 27 s on 4 vCPUs (AMD EPYC).", "r²SCAN single point (9 atoms, 588 k-points): 24 s on 4 vCPUs (AMD EPYC).", "Together these used 7.9 vCPU-minutes."]}}